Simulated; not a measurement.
{"formula": "Pt2Zn3", "space_group": "Fdd2", "property": "Bader charges", "method": {"name": "r²SCAN, with Bader's analysis of the density", "program": "our DFT code", "known_error": "In our tests on over 100 crystals, our DFT code's and VASP's mean charges of an element differed by 0.01 e in the median, and by about 0.3 e at most, in perchlorates, where our DFT code's match a calculation with all the electrons."}, "notes": ["Sites are numbered by element in the order of the structure's list, and are given only where an element's atoms differ by 0.05 e or more.", "A Bader charge is not an oxidation state: in a salt it's usually smaller, and in an alloy it also counts how the atoms share the space.", "Our own script averages the atoms' charges, and gives any maximum of the density on a bond between two like atoms of a non-metal or metalloid to those atoms.", "Electrons between the atoms, as in an electride, count as an atom's unless the density has a maximum there.", "The values leave out spin–orbit coupling."], "structure": {"cell": {"a": 8.663, "b": 12.888, "c": 5.118}, "sites": [["Pt", "16b", 0.0248, 0.1997, 0], ["Zn", "8a", 0, 0, 0.0651], ["Zn", "16b", 0.0445, 0.1024, 0.5498]], "relaxed_in": "r²SCAN", "starting_structure": "a calculated one from the Alexandria database"}, "values": {"mean_charges_e": {"Pt": -0.78, "Zn": 0.52}, "charges_of_unlike_sites_e": {"Zn1": 0.57, "Zn2": 0.5}, "mean_basin_volumes_Å3": {"Pt": 19.1, "Zn": 11.1}}, "ground_state": {"method": "r²SCAN", "program": "our DFT code", "energy_above_hull_meV_per_atom": 68, "magnetic_order": "none"}, "notes_on_the_results": {"notes": ["The remaining notes are on the crystal's structure and ground state.", "Another structure of this formula, one from Alexandria in space group C2/m, lies 6 meV per atom below the crystal."]}, "run_times": {"this_property": ["Our DFT code, r²SCAN single point with Bader charges (10 atoms, 720 k-points): 1.9 min on 4 vCPUs (Intel Xeon)."]}}